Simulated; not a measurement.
{"formula": "BaPdF5", "space_group": "C2/c", "property": "electronic permittivity and Born charges", "method": {"name": "HSE06 perturbation theory, with the ions held, on the structure from r²SCAN, in its magnetic order", "program": "dft", "known_error": "In our tests of HSE06 on 15 magnetic insulators, beside four in which it gave no value or didn't finish, the electronic permittivity was typically 6% from the measured one, and no crystal's mean error was much over 10%, except in two compounds of Eu, whose values were 20 and 51% too high, but no tested crystal had a moment on a 4d or 5d metal."}, "notes": ["The indices and the reflectance, at normal incidence, hold well below the gap and above the vibrations, and the polarisability is by Clausius and Mossotti's relation. A single permittivity is a mean over directions, and the single index and the reflectance follow from the mean electronic permittivity. The principal indices are listed lowest first, and the birefringence is their spread.", "Tensors have x along a and y in the plane of a and b, and a Born tensor is that of the atom at its site's listed position, with a row for each direction of the field. An element's sites are numbered in the structure's order.", "The structure's stability wasn't tested in HSE06.", "The remaining notes are on the crystal's structure and ground state.", "r²SCAN can choose the wrong magnetic order, or give one to a crystal that really has none."], "caution": "Some of these results are doubtful; see the notes after them.", "structure": {"cell": {"a": 8.853, "b": 5.747, "c": 8.896, "beta": 114.31}, "sites": [["Ba", "4e", 0, 0.4901, 0.25], ["Pd", "4a", 0, 0, 0], ["F", "4e", 0, 0.9824, 0.25], ["F", "8f", 0.1242, 0.2919, 0.5508], ["F", "8f", 0.1924, 0.194, 0.1148]], "relaxed_in": "r²SCAN", "starting_structure": "a calculated one from the Alexandria database"}, "values": {"electronic_permittivity": 3.36, "refractive_index": 1.83, "principal_refractive_indices": [1.619, 1.68, 2.154], "birefringence": 0.535, "reflectance_below_the_gap": 0.087, "electronic_polarisability_Å3_per_formula_unit": 10.8, "electronic_permittivity_tensor": [[2.9, 0, -0.69], [0, 2.82, 0], [-0.69, 0, 4.36]], "born_charges_e": [{"site": "Ba", "mean": 2.71, "tensor": [[2.58, 0, -0.04], [0, 2.85, 0], [-0.08, 0, 2.7]]}, {"site": "Pd", "mean": 3.0, "tensor": [[2.51, 0.14, -0.13], [-0.01, 3.03, 0.08], [-0.06, 0.17, 3.46]]}, {"site": "F1", "mean": -1.48, "tensor": [[-0.9, 0, 0.89], [0, -1.03, 0], [0.82, 0, -2.5]]}, {"site": "F2", "mean": -1.07, "tensor": [[-0.79, -0.31, 0.05], [-0.3, -1.49, -0.14], [0.08, -0.12, -0.94]]}, {"site": "F3", "mean": -1.05, "tensor": [[-1.3, -0.22, -0.41], [-0.29, -0.94, -0.3], [-0.42, -0.25, -0.9]]}]}, "ground_state": {"method": "r²SCAN", "program": "dft", "energy_above_hull_meV_per_atom": 15, "magnetic_order": "antiferromagnetic"}, "notes_on_the_results": {"notes": ["Where the gap without exact exchange is narrow or closed, as it is here, HSE06's electronic permittivity can be far off.", "The remaining notes are on the crystal's structure and ground state.", "Another structure of this formula, one built by analogy with a form of HgPdF₅, in space group P-1, lies 13 meV per atom below the crystal.", "Without a U, the gap in r²SCAN of a compound with moments on an open d shell can be several times too narrow."]}, "run_times": {"this_property": ["HSE06 single point (14 atoms, 48 k-points, spin-polarised): 63 s on 16 vCPUs (Intel Xeon).", "HSE06 DFPT permittivity and Born charges with their ground state (14 atoms, 48 k-points, further k-points of its own for the field's response, spin-polarised): 66 min on 32 vCPUs (Intel Xeon).", "Together these used 36 vCPU-hours."]}}